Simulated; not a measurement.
{"formula": "LiErO2", "space_group": "I4_1/amd", "property": "surface energy and band edges", "of": {"face": "(1 0 3)", "termination": "Er, with O at 0.22 Å beneath it as cut"}, "method": {"name": "r²SCAN on a slab, with HSE06 for the band edges that are marked so", "program": "our DFT code", "known_error": "In our tests on ten faces, ionisation energies were on average 0.4 eV off in HSE06 and 0.8 in r²SCAN, and up to 1.1 and 1.7 too low (MgO), and seven faces' affinities 0.3 and 0.4 eV off on average, and up to 0.9 and 1.2; the surface energy is untested."}, "notes": ["The band edges are the crystal's own, and leave out the face's states in the gap.", "The cut breaks 11.0 Er–O (2.21 to 2.27 Å) and 5.5 Li–O (2.21 Å) bonds per nm², besides 11.0 Li–O (2.83 Å) contacts, for the two new faces together.", "The band edges leave out the 4f levels of Er, which may really lie in the gap and set the ionisation energy or the affinity.", "The slab is bare and stoichiometric. A learned potential (PET-OMat) chose its cut and starting positions, from which r²SCAN relaxed it, with its middle held. A reconstruction may have been missed.", "The remaining notes are on the crystal's structure and ground state.", "A real form can lie above another if it is made at high pressure or temperature. DFT can also misrank two forms, as r²SCAN puts rutile above anatase, and hcp Co above bcc.", "Er is calculated as trivalent, with its 4f electrons held in the core, so their moment and levels are left out. Its PAW file is pslibrary's, regenerated with an added f projector that was set by agreement with VASP.", "The gap in r²SCAN is usually too narrow, but the 4f levels that are left out, above all Pr's and Tb's, can really lie inside a wide gap, and make the real one narrower still."], "caution": "Some of these results are doubtful; see the notes after them.", "values": {"surface_energy_J_per_m2": 1.17, "ionisation_energy_eV": 4.23, "electron_affinity_eV": -0.8, "ionisation_energy_hse06_eV": 4.89, "electron_affinity_hse06_eV": -1.07, "gap_at_face_eV": 3.31, "empty_surface_states_below_conduction_bottom_eV": 1.72, "tensile_surface_stress_averaged_over_directions_N_per_m": 0.5, "outer_atoms_move_out_from_slab_middle_A": {"Er": -0.22}}, "structure": {"origin_choice": 2, "cell": {"a": 4.384, "c": 10.214}, "sites": [["Li", "4a", 0, 0.75, 0.125], ["Er", "4b", 0, 0.25, 0.375], ["O", "8e", 0, 0.25, 0.1525]], "relaxed_in": "r²SCAN", "starting_structure": "a measured one from the Crystallography Open Database", "slab": {"atoms": 48, "thickness_A": 16.1, "surface_cell": {"a": 4.38, "b": 8.61, "gamma": 104.7}}}, "ground_state": {"method": "r²SCAN", "program": "our DFT code", "energy_above_hull_meV_per_atom": 18, "magnetic_order_without_4f_moments": "none"}, "notes_on_the_results": {"notes": ["Relaxing forms new Li–O bonds of 1.97 Å in place of severed ones.", "The lowest of the face's empty states lies only 0.92 eV under the vacuum level, and so may reach well outside the face.", "Another cut of this face gives 1.1 J/m².", "The remaining notes are on the crystal's structure and ground state.", "The crystal lies 18 meV per atom above another structure of this formula, one built by analogy with a form of LiDyO₂, in space group Pnma."]}, "run_times": {"this_property": ["The learned potential PET-OMat, first guess at the structure, which DFT may not use (8 atoms): 7 s on 4 vCPUs (Intel Xeon).", "The learned potential PET-OMat, screening and relaxations of candidate slabs, 3 runs (at most 128 atoms): from 65 s (1 face) to 3.6 min (12 faces) on 16 vCPUs, summing to 5.8 min.", "Our DFT code, r²SCAN relaxation in a fixed cell, 8 runs (cell with vacuum): from 8 s (24 atoms, 16 k-points, 5 steps) to 59 s (48 atoms, 8 k-points, 7 steps) on 16 vCPUs, summing to 2.8 min.", "Our DFT code, r²SCAN single point, 12 runs: from 6 s (8 atoms, 135 k-points) to 36 s (32 atoms, 15 k-points, cell with vacuum) on 4 vCPUs (Intel Xeon), summing to 3.9 min.", "Our DFT code, r²SCAN single point, 3 runs (cell with vacuum): from 11 s (48 atoms, 15 k-points) to 16 s (40 atoms, 25 k-points) on 16 vCPUs, summing to 40 s.", "Our DFT code, r²SCAN single point with band energies, 4 runs (cell with vacuum): from 10 s (32 atoms, 25 k-points, bands at 39 k-points) to 57 s (48 atoms, 15 k-points, bands at 32 k-points) on 16 vCPUs, summing to 2.0 min.", "Our DFT code, r²SCAN single point with band energies (8 atoms, 75 k-points, bands at 1 k-point): 4 s on 4 vCPUs (Intel Xeon).", "Our DFT code, HSE06 single point with band energies (8 atoms, 75 k-points, bands at 3 k-points): 32 s on 16 vCPUs (Intel Xeon).", "Our DFT code, HSE06 single point, 4 runs (9 k-points, cell with vacuum): from 31 s (24 atoms) to 3.6 min (32 atoms) on 16 vCPUs, summing to 8.8 min.", "Together these used 5.8 vCPU-hours.", "These runs were for 4 cuts of its faces together."]}}